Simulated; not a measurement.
{"formula": "AuTiF6", "space_group": "P-1", "property": "band gap and magnetic moments under pressure", "method": {"name": "r²SCAN+U+rVV10 (U = 1.4 eV on Ti), from cells of slightly less and more volume with the shape and atoms relaxed, at 0 K", "program": "dft", "known_error": "In our tests of r²SCAN on nine mostly stiff crystals without moments, the gap's dE/d ln V was on average 1.0 eV from the measured one and its dE/dP 7 meV per GPa, though a soft crystal's error per GPa can be many times that, and those tests say nothing of a magnet's slopes."}, "notes": ["Its molecules, chains or layers are only weakly bound to one another, so the modulus, and any slope per GPa, is rough.", "The slopes leave out spin–orbit coupling, which can change them.", "The remaining notes are on the crystal's structure and ground state.", "With spin–orbit coupling a gap in r²SCAN+U+rVV10 is usually too narrow, so it needn't be nearer the real one than the gap without.", "r²SCAN+U+rVV10 can choose the wrong magnetic order, or give one to a crystal that really has none."], "caution": "Some of these results are doubtful; see the notes after them.", "values": {"gap_slope_with_pressure_meV_per_GPa": -3.7, "gap_slope_with_log_volume_eV": 0.11, "least_direct_gap_slope_with_log_volume_eV": 0.08, "log_moment_slope_with_log_volume": 0.0, "hydrostatic_bulk_modulus_GPa": 28.9}, "structure": {"cell": {"a": 4.999, "b": 5.008, "c": 5.47, "alpha": 66.73, "beta": 87.76, "gamma": 61.4}, "sites": [["Au", "1a", 0, 0, 0], ["Ti", "1f", 0.5, 0, 0.5], ["F", "2i", 0.1393, 0.1459, 0.2626], ["F", "2i", 0.2425, 0.1888, 0.7228], ["F", "2i", 0.4847, 0.3965, 0.2959]], "relaxed_in": "r²SCAN+U+rVV10 (U = 1.4 eV on Ti)", "starting_structure": "a calculated one from the Alexandria database"}, "ground_state": {"method": "r²SCAN+U+rVV10", "program": "dft", "energy_above_hull_meV_per_atom": 49, "band_gap_eV": 1.47, "band_gap_with_spin_orbit_eV": 1.34, "magnetic_order": "antiferromagnetic"}, "notes_on_the_results": {"notes": ["With 2% less and more volume (steps of 0.02 in ln V), and the shape and atoms relaxed, in the same magnetic order, the pressure changes by +0.65 and −0.51 GPa, which is a bulk modulus of 28.9 GPa. Each 1% of volume changes a by 0.19%, b by 0.68% and c by 0.15%, and the angles too.", "The r²SCAN+U+rVV10 gap changes by −3 meV when squeezed and by +1 meV when stretched, so dE/d ln V is 0.11 eV and dE/dP is −3.7 meV per GPa. The two sides differ, so that slope is rough.", "The least direct gap changes by −2 meV when squeezed and by +1 meV when stretched, so its dE/d ln V is 0.08 eV and its dE/dP is −2.9 meV per GPa.", "The integral of the spin density's size, which is 0.14 μB per atom, changes by −0.02% when squeezed and by −0.02% when stretched, so d ln m/d ln V is 0.00.", "A slope of under 1 eV in the volume is within the method's error, so even its sign is unsure.", "The remaining notes are on the crystal's structure and ground state.", "The crystal has moments on Au, which has no U, and in our tests on such compounds the gap in r²SCAN+U+rVV10 was typically a third of HSE06's."]}, "run_times": {"this_property": ["r²SCAN+U+rVV10 relaxation in a fixed cell, 11 runs (16 atoms, 192 k-points, spin-polarised): from 34 s (2 steps) to 66 s (5 steps) on 16 vCPUs (AMD EPYC), summing to 9.7 min.", "r²SCAN+U+rVV10 single point with band energies, 3 runs (16 atoms, 192 k-points, bands at 95 k-points, spin-polarised): 23 to 29 s each on 16 vCPUs (AMD EPYC), summing to 81 s.", "Together these used 3.0 vCPU-hours."]}}